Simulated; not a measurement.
{"formula": "Na3SbS4", "space_group": "I-42m", "property": "the optical frequencies, with the atoms that move in each", "method": {"name": "lattice dynamics at Γ, starting from the crystal as relaxed in BLYP", "program": "our DFT code", "run_in": "BLYP", "as_run": ["Our DFT code calculated the vibrations at Γ by perturbation theory in BLYP, for the relaxed crystal."], "in_general": "The harmonic frequencies at the zone centre of the primitive cell are calculated in the ground state's own method and magnetic order, for a metal or an insulator. They leave out the longitudinal shift, anharmonicity and the rest of the zone, so they can't show that a crystal is stable. Against 15 or more crystals' measurements, r²SCAN's and HSE06's highest frequency was typically 2 or 3% off, more if soft. Our DFT code gives the force constants, or VASP the forces on displaced atoms, from which our own scripts take them. The scripts impose the crystal's symmetry and the acoustic sum rule, and find the modes."}, "notes": ["Our DFT code calculated the vibrations at Γ by perturbation theory in BLYP, for the relaxed crystal."], "structure": {"cell": {"a": 7.603, "c": 7.763}, "sites": [["Na", "2a", 0, 0, 0], ["Na", "4d", 0, 0.5, 0.25], ["Sb", "2b", 0, 0, 0.5], ["S", "8i", 0.179, 0.179, 0.3166]], "relaxed_in": "BLYP", "starting_structure": "a measured one from the Crystallography Open Database"}, "values": {"lowest_optical_vibration_at_Γ_in_cm⁻¹": 25, "highest_vibration_at_Γ_without_the_longitudinal_shift_in_cm⁻¹": 342}, "notes_on_the_results": {"notes": ["Optical vibrations at Γ in cm⁻¹, each with the element that has the largest share of its kinetic energy: 25 (×2, 57% Na), 49 (84% Na), 82 (×2, 57% S), 102 (90% Na), 125 (100% Na), 128 (×2, 49% Na), 129 (100% S), 151 (61% S), 154 (100% S), 162 (×2, 95% Na), 186 (100% S), 219 (×2, 59% S), 326 (100% S), 337 (×2, 77% S), 342 (77% S). In a polar crystal these are the transverse frequencies.", "Each element's frequency in cm⁻¹, if one of its atoms moved in every primitive cell, all in step, with the other atoms held, as a root mean square over sites and directions: Na 123, Sb 184 and S 211. The root mean square of all the frequencies at Γ, with the three acoustic ones as zero, is 179 cm⁻¹."]}, "run_times": {"this_calculation": ["Our DFT code, BLYP DFPT Γ-point phonons with their ground state (8 atoms, 4×4×4 k-mesh): 19 s on 4 vCPUs (AMD EPYC)."]}}